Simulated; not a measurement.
{"material": "amorphous In₀.₈Hf₀.₂O₁.₆ on 4H-SiC", "family": "amorphous insulators on GaN and silicon carbide", "design": {"channel": "4H-SiC", "host": "In", "guest": "Hf", "share": 0.2, "nitrogen": 0}, "what": "one cell of amorphous In₀.₈Hf₀.₂O₁.₆", "formula": "Hf9In36O72", "method": "Quenched from the melt with the learned potential PET-MAD, which also gave the vibrations, and relaxed with its cell in r²SCAN (our DFT code). The gap with vibrations is from one snapshot, so its difference from the gap at rest is noisy. A gap is at Γ. It passes over one filled level for every 20 anions, and up to as many empty ones that are spread over fewer than ten atoms. The optical permittivity is from r²SCAN in VASP.", "check_against_measurements": {"summary": "Barriers for holes were compared with 18 photoemission values from three groups, mostly of simple oxides on GaN. A change of insulator within one group's values was 0.63 eV off, against 1.03 eV for predicting no change, but among the metal oxides alone it was hardly better than predicting no change. Barriers for electrons failed the same check (1.6 eV off, no better than no change), and oxynitrides, the interface's own dipole and the other properties are unchecked.", "properties": {"barrier for holes": {"bar": "missed, with an error in a change of 0.63 eV, where 0.5 was allowed and predicting no change gives 1.03", "least_change_taken_as_resolved": "0.65 eV"}}, "failed": {"barrier for electrons": "an error in a change of 1.63 eV, against a bar of 0.50 and 1.60 for predicting no change"}}, "known_limit": "Against 12 measured cases on GaN and SiC, ten of this method's conduction edges were within about 0.8 eV, as often high as low. MgO's was about 3 eV too low, and that of an oxide of Al and Ti 1.5 eV too high. So a change in the barrier for electrons between insulators was no better than predicting none.", "caveats": ["By our own rule, a cell is partly crystallised if its cations' strongest Bragg peak is over half a perfect crystal's. Glassy ones have 0.15 to 0.4 of it, and some lie between.", "The hybrid's gaps of these glasses can miss those of real films by about 2 eV either way. Silica's is 9.9 eV against a measured 8.9 (Afanas'ev and Stesmans, 2000), and MgO's barriers on GaN are 2.3 eV for holes and 0.1 for electrons, against a measured 1.2 and 2.8 (Supardan and colleagues, 2019)."], "quench_ps": 13.8, "partly_crystallised": false, "density_g_cm3": 7.216, "optical_permittivity_zz": 4.307, "gap_ev": {"r2scan": 1.851, "hse06": 2.797, "dielectric_dependent_pbe0": 3.362, "dielectric_dependent_pbe0_with_vibrations": 3.208}, "cations": {"Hf": {"anions_around": 6.111, "median_bond_angstrom": 2.12}, "In": {"anions_around": 5.472, "median_bond_angstrom": 2.164}}, "largest_force_left_ev_angstrom": 0.041, "structure_from_learned_potential": {"lattice_angstrom": [[11.667, 0.0, 0.0], [0.0, 11.667, 0.0], [0.0, 0.0, 11.667]], "sites_fractional": [["O", 0.8887, 0.551, 0.9468], ["O", 0.6206, 0.9778, 0.341], ["O", 0.1556, 0.1544, 0.9342], ["O", 0.7155, 0.5579, 0.6657], ["O", 0.8021, 0.9539, 0.1797], ["O", 0.9957, 0.713, 0.7301], ["O", 0.8302, 0.5141, 0.2288], ["In", 0.1349, 0.8481, 0.7042], ["O", 0.3312, 0.9452, 0.3405], ["O", 0.5401, 0.7392, 0.7657], ["O", 0.0436, 0.2463, 0.6367], ["O", 0.8486, 0.8613, 0.4236], ["O", 0.9097, 0.1787, 0.9291], ["O", 0.92, 0.3651, 0.4265], ["In", 0.3518, 0.9302, 0.1663], ["O", 0.1004, 0.8679, 0.8853], ["In", 0.1553, 0.2575, 0.7733], ["In", 0.2564, 0.4745, 0.2745], ["O", 0.7621, 0.8036, 0.6291], ["In", 0.7336, 0.5412, 0.8467], ["O", 0.6835, 0.1409, 0.0844], ["In", 0.4967, 0.5061, 0.0796], ["In", 0.3485, 0.3606, 0.5535], ["In", 0.4546, 0.319, 0.8513], ["In", 0.9321, 0.3674, 0.9524], ["O", 0.267, 0.6492, 0.7365], ["In", 0.647, 0.8677, 0.2046], ["O", 0.6987, 0.0649, 0.8699], ["O", 0.0588, 0.8326, 0.3043], ["Hf", 0.4541, 0.6645, 0.306], ["In", 0.0875, 0.7236, 0.1669], ["In", 0.6046, 0.1286, 0.2494], ["O", 0.3002, 0.6814, 0.3821], ["O", 0.9391, 0.7483, 0.0788], ["In", 0.9379, 0.969, 0.2948], ["In", 0.6076, 0.408, 0.6367], ["Hf", 0.5417, 0.3718, 0.3438], ["O", 0.2398, 0.3471, 0.1352], ["O", 0.113, 0.4689, 0.3707], ["O", 0.512, 0.2981, 0.5291], ["In", 0.7758, 0.2079, 0.7747], ["O", 0.1507, 0.0313, 0.4517], ["Hf", 0.9079, 0.7671, 0.5552], ["O", 0.4788, 0.7956, 0.2056], ["O", 0.1544, 0.6385, 0.9344], ["Hf", 0.5309, 0.1289, 0.6235], ["O", 0.6676, 0.4584, 0.451], ["O", 0.0023, 0.9036, 0.5995], ["O", 0.1123, 0.5489, 0.1629], ["In", 0.5468, 0.0595, 0.9717], ["In", 0.9465, 0.7579, 0.9024], ["Hf", 0.7233, 0.593, 0.3484], ["Hf", 0.2998, 0.114, 0.3988], ["O", 0.4399, 0.2136, 0.3246], ["O", 0.3251, 0.2894, 0.7271], ["O", 0.5735, 0.5343, 0.2618], ["O", 0.2252, 0.4828, 0.5886], ["In", 0.7175, 0.9611, 0.4889], ["O", 0.7861, 0.3665, 0.8558], ["O", 0.9968, 0.3318, 0.1141], ["In", 0.8089, 0.6266, 0.0914], ["In", 0.2951, 0.0537, 0.8584], ["O", 0.3716, 0.4601, 0.9423], ["O", 0.2951, 0.8754, 0.7807], ["O", 0.3942, 0.0802, 0.5383], ["O", 0.4138, 0.697, 0.95], ["In", 0.2011, 0.4817, 0.0144], ["Hf", 0.8224, 0.0542, 0.0403], ["O", 0.6757, 0.128, 0.5305], ["O", 0.8985, 0.0906, 0.4294], ["O", 0.4263, 0.765, 0.5672], ["O", 0.2298, 0.2632, 0.4593], ["O", 0.4757, 0.0614, 0.1444], ["In", 0.8485, 0.4744, 0.5662], ["O", 0.2293, 0.8057, 0.1073], ["Hf", 0.307, 0.6366, 0.5556], ["O", 0.1469, 0.0575, 0.7326], ["In", 0.1061, 0.5646, 0.7606], ["O", 0.4129, 0.1879, 0.9611], ["O", 0.3649, 0.5787, 0.1759], ["In", 0.0118, 0.0439, 0.8532], ["O", 0.0038, 0.4852, 0.6419], ["O", 0.506, 0.3495, 0.1629], ["O", 0.6075, 0.9596, 0.6412], ["In", 0.0879, 0.3746, 0.518], ["O", 0.2432, 0.1176, 0.2081], ["In", 0.4232, 0.5864, 0.8028], ["O", 0.5598, 0.4654, 0.8148], ["O", 0.7248, 0.7131, 0.2216], ["In", 0.4483, 0.8856, 0.6921], ["O", 0.8767, 0.0665, 0.7095], ["In", 0.5975, 0.6859, 0.6], ["O", 0.3533, 0.94, 0.9847], ["O", 0.3936, 0.463, 0.3951], ["O", 0.6237, 0.9014, 0.0247], ["O", 0.9747, 0.0743, 0.1405], ["O", 0.774, 0.319, 0.6192], ["O", 0.5849, 0.2471, 0.7439], ["In", 0.5886, 0.7545, 0.9406], ["In", 0.1085, 0.1891, 0.1129], ["In", 0.7568, 0.9232, 0.7716], ["In", 0.0206, 0.0798, 0.5695], ["O", 0.8805, 0.9354, 0.9149], ["Hf", 0.2628, 0.7847, 0.9389], ["O", 0.1016, 0.4057, 0.8717], ["O", 0.8551, 0.6246, 0.465], ["In", 0.1983, 0.8563, 0.4117], ["O", 0.4568, 0.0484, 0.7778], ["O", 0.6826, 0.2676, 0.3206], ["O", 0.4593, 0.541, 0.6195], ["In", 0.7959, 0.2372, 0.4539], ["In", 0.3783, 0.2241, 0.1417], ["O", 0.641, 0.5903, 0.0087], ["O", 0.7609, 0.7409, 0.8668], ["In", 0.9815, 0.4345, 0.2596], ["O", 0.1733, 0.7537, 0.5546], ["O", 0.5963, 0.6949, 0.4209]]}, "structure_after_r2scan": {"lattice_angstrom": [[11.61, -0.104, -0.21], [-0.104, 11.782, 0.092], [-0.21, 0.092, 11.6]], "sites_fractional": [["O", 0.8908, 0.5536, 0.9491], ["O", 0.6225, 0.9783, 0.3411], ["O", 0.1568, 0.1556, 0.9281], ["O", 0.719, 0.5593, 0.6659], ["O", 0.8037, 0.9538, 0.1809], ["O", 0.9901, 0.7134, 0.7286], ["O", 0.8257, 0.516, 0.2304], ["In", 0.1352, 0.8493, 0.7041], ["O", 0.3318, 0.9501, 0.345], ["O", 0.5419, 0.7358, 0.767], ["O", 0.0532, 0.2431, 0.6365], ["O", 0.8441, 0.8603, 0.4195], ["O", 0.9141, 0.1808, 0.9285], ["O", 0.9183, 0.3654, 0.4303], ["In", 0.3524, 0.9343, 0.1705], ["O", 0.1031, 0.8657, 0.8857], ["In", 0.1555, 0.2732, 0.7816], ["In", 0.2505, 0.4617, 0.2763], ["O", 0.7578, 0.807, 0.6255], ["In", 0.7334, 0.5424, 0.8483], ["O", 0.6883, 0.1409, 0.083], ["In", 0.4979, 0.506, 0.0789], ["In", 0.3498, 0.3596, 0.5485], ["In", 0.4579, 0.3201, 0.8507], ["In", 0.9314, 0.3713, 0.9583], ["O", 0.2637, 0.6398, 0.7333], ["In", 0.6473, 0.8672, 0.2086], ["O", 0.7017, 0.0643, 0.8718], ["O", 0.0573, 0.8274, 0.3067], ["Hf", 0.4479, 0.6585, 0.301], ["In", 0.0927, 0.7175, 0.1752], ["In", 0.6117, 0.1285, 0.2471], ["O", 0.2985, 0.6775, 0.3793], ["O", 0.944, 0.7482, 0.0813], ["In", 0.9433, 0.9687, 0.2996], ["In", 0.6096, 0.4094, 0.6373], ["Hf", 0.542, 0.3685, 0.3411], ["O", 0.2366, 0.3421, 0.1322], ["O", 0.1081, 0.4729, 0.3703], ["O", 0.5126, 0.2983, 0.5293], ["In", 0.7778, 0.209, 0.7794], ["O", 0.1406, 0.0336, 0.438], ["Hf", 0.9029, 0.7686, 0.5553], ["O", 0.4755, 0.7947, 0.208], ["O", 0.157, 0.642, 0.9356], ["Hf", 0.5303, 0.1287, 0.6251], ["O", 0.669, 0.4567, 0.4503], ["O", 0.0005, 0.9041, 0.5956], ["O", 0.1078, 0.544, 0.1595], ["In", 0.5476, 0.0599, 0.9697], ["In", 0.9481, 0.7618, 0.9042], ["Hf", 0.7214, 0.594, 0.3475], ["Hf", 0.2969, 0.1186, 0.3931], ["O", 0.4383, 0.2134, 0.3226], ["O", 0.3232, 0.2935, 0.726], ["O", 0.571, 0.5333, 0.257], ["O", 0.2305, 0.4807, 0.5752], ["In", 0.7247, 0.968, 0.4908], ["O", 0.7831, 0.368, 0.8596], ["O", 0.9866, 0.3238, 0.1226], ["In", 0.8112, 0.6302, 0.0923], ["In", 0.2946, 0.0535, 0.8524], ["O", 0.3733, 0.4582, 0.9394], ["O", 0.2995, 0.8688, 0.7826], ["O", 0.3872, 0.0864, 0.5405], ["O", 0.4151, 0.6959, 0.9513], ["In", 0.2118, 0.4907, 0.0203], ["Hf", 0.8244, 0.0529, 0.0402], ["O", 0.6715, 0.1293, 0.5303], ["O", 0.8902, 0.0885, 0.434], ["O", 0.4262, 0.7668, 0.5668], ["O", 0.2262, 0.2666, 0.4467], ["O", 0.4784, 0.0631, 0.1427], ["In", 0.8507, 0.4749, 0.5696], ["O", 0.2325, 0.8038, 0.1136], ["Hf", 0.3031, 0.638, 0.5558], ["O", 0.1468, 0.0444, 0.7286], ["In", 0.0992, 0.5699, 0.7697], ["O", 0.4126, 0.1873, 0.9562], ["O", 0.3558, 0.5685, 0.1675], ["In", 0.0129, 0.0463, 0.8503], ["O", 0.0098, 0.4775, 0.648], ["O", 0.5077, 0.3473, 0.1586], ["O", 0.6076, 0.9624, 0.6445], ["In", 0.0884, 0.3746, 0.5176], ["O", 0.2449, 0.1147, 0.2021], ["In", 0.4234, 0.5866, 0.8026], ["O", 0.5603, 0.4663, 0.8128], ["O", 0.723, 0.713, 0.2191], ["In", 0.4507, 0.8829, 0.6952], ["O", 0.8761, 0.0675, 0.7087], ["In", 0.5957, 0.6869, 0.5989], ["O", 0.349, 0.9439, 0.9868], ["O", 0.3964, 0.4575, 0.3871], ["O", 0.6221, 0.9023, 0.0254], ["O", 0.9782, 0.0726, 0.1429], ["O", 0.776, 0.32, 0.6241], ["O", 0.5846, 0.2469, 0.7454], ["In", 0.5915, 0.7547, 0.9432], ["In", 0.107, 0.1912, 0.1094], ["In", 0.7559, 0.9251, 0.7721], ["In", 0.025, 0.0793, 0.5693], ["O", 0.885, 0.9374, 0.917], ["Hf", 0.2657, 0.7872, 0.9449], ["O", 0.1008, 0.4102, 0.8814], ["O", 0.8564, 0.6242, 0.4673], ["In", 0.1993, 0.8597, 0.4129], ["O", 0.4584, 0.046, 0.7795], ["O", 0.684, 0.2688, 0.3205], ["O", 0.4601, 0.545, 0.6158], ["In", 0.7952, 0.238, 0.4606], ["In", 0.3789, 0.2221, 0.1356], ["O", 0.6424, 0.5899, 0.007], ["O", 0.762, 0.7443, 0.8687], ["In", 0.9742, 0.4318, 0.26], ["O", 0.1735, 0.7567, 0.5551], ["O", 0.592, 0.6884, 0.4175]]}, "run_times": ["r²SCAN and HSE06 on the channel's crystal in our DFT code (8 atoms): 8 s on 16 vCPUs (Intel Xeon).", "melt, quench and vibrations of the glass with PET-MAD, 6 runs (117 atoms): 931 to 2,139 s each on 4 vCPUs (AMD EPYC, Intel Xeon).", "r²SCAN relaxation of the glass in our DFT code, 6 runs (117 atoms): 132 to 347 s each on 16 vCPUs (AMD EPYC, Intel Xeon).", "levels of the glass in our DFT code, once with HSE06 and twice with dielectric-dependent PBE0, 6 runs (117 atoms): 385 to 1,039 s each on 16 vCPUs (AMD EPYC, Intel Xeon).", "melt and quench of the insulator on the channel with PET-MAD, 10 runs (284 atoms): 746 to 1,629 s each on 16 vCPUs (AMD EPYC, Intel Xeon).", "r²SCAN relaxation of the stack in our DFT code, 10 runs (380 atoms): 308 to 1,079 s each on 16 vCPUs (AMD EPYC, Intel Xeon)."]}